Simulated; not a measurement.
{"material": "amorphous Ca₂Ga₂O₅ on 4H-SiC", "family": "amorphous insulators on GaN and silicon carbide", "design": {"channel": "4H-SiC", "host": "Ca", "guest": "Ga", "share": 0.5, "nitrogen": 0}, "what": "one periodic stack of amorphous Ca₂Ga₂O₅ and 4H-SiC(0001), with two interfaces", "formula": "Ca24Ga24C120H24O72Si120", "method": "Quenched from the melt with the learned potential PET-MAD, and partly relaxed in r²SCAN with the channel's inner planes held. The barriers use this stack's line-up, HSE06 edges for the channel, and dielectric-dependent PBE0 edges for the vibrating glass. The channel is two mirrored halves, whose backs are capped with hydrogen and face each other across a gap.", "check_against_measurements": {"summary": "Barriers for holes were compared with 18 photoemission values from three groups, mostly of simple oxides on GaN. A change of insulator within one group's values was 0.63 eV off, against 1.03 eV for predicting no change, but among the metal oxides alone it was hardly better than predicting no change. Barriers for electrons failed the same check (1.6 eV off, no better than no change), and oxynitrides, the interface's own dipole and the other properties are unchecked.", "properties": {"barrier for holes": {"bar": "missed, with an error in a change of 0.63 eV, where 0.5 was allowed and predicting no change gives 1.03", "least_change_taken_as_resolved": "0.65 eV"}}, "failed": {"barrier for electrons": "an error in a change of 1.63 eV, against a bar of 0.50 and 1.60 for predicting no change"}}, "known_limit": "Against 12 measured cases on GaN and SiC, ten of this method's conduction edges were within about 0.8 eV, as often high as low. MgO's was about 3 eV too low, and that of an oxide of Al and Ti 1.5 eV too high. So a change in the barrier for electrons between insulators was no better than predicting none.", "caveats": ["By our own rule, a cell is partly crystallised if its cations' strongest Bragg peak is over half a perfect crystal's. Glassy ones have 0.15 to 0.4 of it, and some lie between.", "The hybrid's gaps of these glasses can miss those of real films by about 2 eV either way. Silica's is 9.9 eV against a measured 8.9 (Afanas'ev and Stesmans, 2000), and MgO's barriers on GaN are 2.3 eV for holes and 0.1 for electrons, against a measured 1.2 and 2.8 (Supardan and colleagues, 2019)."], "quench_ps": 13.8, "partly_crystallised": false, "strongest_bragg_peak_of_the_cations": 0.25, "barriers_ev": {"electrons": -0.774, "holes": 2.954}, "r2scan_gap_at_one_k_point_ev": 1.383, "largest_force_left_ev_angstrom": 0.022, "structure_from_learned_potential": {"lattice_angstrom": [[9.228, 5.328, 0.0], [-9.228, 5.328, 0.0], [0.0, 0.0, 48.781]], "sites_fractional": [["Si", 0.9963, 0.4931, 0.5621], ["Si", 0.1678, 0.8356, 0.5623], ["Si", 0.0062, 0.0104, 0.5604], ["Si", 0.1752, 0.3373, 0.5596], ["Si", 0.3263, 0.6673, 0.5629], ["Si", 0.3362, 0.1679, 0.5631], ["Si", 0.5011, 0.5058, 0.5633], ["Si", 0.6646, 0.8363, 0.5623], ["Si", 0.5042, 0.0022, 0.5632], ["Si", 0.6661, 0.3387, 0.5626], ["Si", 0.8408, 0.6823, 0.5641], ["Si", 0.8332, 0.1655, 0.5595], ["C", 0.1602, 0.6638, 0.5493], ["C", 0.337, 0.0013, 0.5497], ["C", 0.1734, 0.1711, 0.5477], ["C", 0.3371, 0.5066, 0.5486], ["C", 0.4971, 0.8337, 0.5494], ["C", 0.5009, 0.3374, 0.5498], ["C", 0.67, 0.6712, 0.5501], ["C", 0.8327, 0.0001, 0.5481], ["C", 0.668, 0.1714, 0.5493], ["C", 0.8351, 0.5066, 0.5509], ["C", 0.0038, 0.8403, 0.549], ["C", 0.0019, 0.3324, 0.5483], ["Si", 0.1653, 0.6659, 0.5105], ["Si", 0.3341, 0.0001, 0.5108], ["Si", 0.1683, 0.1672, 0.5097], ["Si", 0.3347, 0.5017, 0.5102], ["Si", 0.499, 0.8331, 0.5107], ["Si", 0.4999, 0.334, 0.5108], ["Si", 0.6673, 0.6674, 0.5109], ["Si", 0.8328, 0.9994, 0.5098], ["Si", 0.666, 0.1673, 0.5103], ["Si", 0.8338, 0.5019, 0.511], ["Si", 0.0003, 0.8341, 0.5104], ["Si", 0.0004, 0.3334, 0.5097], ["C", 0.1667, 0.5, 0.4974], ["C", 0.3333, 0.8333, 0.4974], ["C", 0.1667, 1.0, 0.4974], ["C", 0.3333, 0.3333, 0.4974], ["C", 0.5, 0.6667, 0.4974], ["C", 0.5, 0.1667, 0.4974], ["C", 0.6667, 0.5, 0.4974], ["C", 0.8333, 0.8333, 0.4974], ["C", 0.6667, 1.0, 0.4974], ["C", 0.8333, 0.3333, 0.4974], ["C", 0.0, 0.6667, 0.4974], ["C", 0.0, 0.1667, 0.4974], ["Si", 0.1667, 0.5, 0.4585], ["Si", 0.3333, 0.8333, 0.4585], ["Si", 0.1667, 1.0, 0.4585], ["Si", 0.3333, 0.3333, 0.4585], ["Si", 0.5, 0.6667, 0.4585], ["Si", 0.5, 0.1667, 0.4585], ["Si", 0.6667, 0.5, 0.4585], ["Si", 0.8333, 0.8333, 0.4585], ["Si", 0.6667, 1.0, 0.4585], ["Si", 0.8333, 0.3333, 0.4585], ["Si", 0.0, 0.6667, 0.4585], ["Si", 0.0, 0.1667, 0.4585], ["C", 0.1667, 0.6667, 0.4456], ["C", 0.3333, 0.0, 0.4456], ["C", 0.1667, 0.1667, 0.4456], ["C", 0.3333, 0.5, 0.4456], ["C", 0.5, 0.8333, 0.4456], ["C", 0.5, 0.3333, 0.4456], ["C", 0.6667, 0.6667, 0.4456], ["C", 0.8333, 0.0, 0.4456], ["C", 0.6667, 0.1667, 0.4456], ["C", 0.8333, 0.5, 0.4456], ["C", 0.0, 0.8333, 0.4456], ["C", 0.0, 0.3333, 0.4456], ["Si", 0.1667, 0.6667, 0.4069], ["Si", 0.3333, 0.0, 0.4069], ["Si", 0.1667, 0.1667, 0.4069], ["Si", 0.3333, 0.5, 0.4069], ["Si", 0.5, 0.8333, 0.4069], ["Si", 0.5, 0.3333, 0.4069], ["Si", 0.6667, 0.6667, 0.4069], ["Si", 0.8333, 0.0, 0.4069], ["Si", 0.6667, 0.1667, 0.4069], ["Si", 0.8333, 0.5, 0.4069], ["Si", 0.0, 0.8333, 0.4069], ["Si", 0.0, 0.3333, 0.4069], ["C", 1.0, 0.5, 0.3941], ["C", 0.1667, 0.8333, 0.3941], ["C", 0.0, 0.0, 0.3941], ["C", 0.1667, 0.3333, 0.3941], ["C", 0.3333, 0.6667, 0.3941], ["C", 0.3333, 0.1667, 0.3941], ["C", 0.5, 0.5, 0.3941], ["C", 0.6667, 0.8333, 0.3941], ["C", 0.5, 1.0, 0.3941], ["C", 0.6667, 0.3333, 0.3941], ["C", 0.8333, 0.6667, 0.3941], ["C", 0.8333, 0.1667, 0.3941], ["Si", 1.0, 0.5, 0.3553], ["Si", 0.1667, 0.8333, 0.3553], ["Si", 0.0, 0.0, 0.3553], ["Si", 0.1667, 0.3333, 0.3553], ["Si", 0.3333, 0.6667, 0.3553], ["Si", 0.3333, 0.1667, 0.3553], ["Si", 0.5, 0.5, 0.3553], ["Si", 0.6667, 0.8333, 0.3553], ["Si", 0.5, 1.0, 0.3553], ["Si", 0.6667, 0.3333, 0.3553], ["Si", 0.8333, 0.6667, 0.3553], ["Si", 0.8333, 0.1667, 0.3553], ["C", 0.1667, 0.6667, 0.3424], ["C", 0.3333, 0.0, 0.3424], ["C", 0.1667, 0.1667, 0.3424], ["C", 0.3333, 0.5, 0.3424], ["C", 0.5, 0.8333, 0.3424], ["C", 0.5, 0.3333, 0.3424], ["C", 0.6667, 0.6667, 0.3424], ["C", 0.8333, 0.0, 0.3424], ["C", 0.6667, 0.1667, 0.3424], ["C", 0.8333, 0.5, 0.3424], ["C", 0.0, 0.8333, 0.3424], ["C", 0.0, 0.3333, 0.3424], ["H", 0.1667, 0.6667, 0.3205], ["H", 0.3333, 0.0, 0.3205], ["H", 0.1667, 0.1667, 0.3205], ["H", 0.3333, 0.5, 0.3205], ["H", 0.5, 0.8333, 0.3205], ["H", 0.5, 0.3333, 0.3205], ["H", 0.6667, 0.6667, 0.3205], ["H", 0.8333, 0.0, 0.3205], ["H", 0.6667, 0.1667, 0.3205], ["H", 0.8333, 0.5, 0.3205], ["H", 0.0, 0.8333, 0.3205], ["H", 0.0, 0.3333, 0.3205], ["Si", 0.9998, 0.4934, 0.9978], ["Si", 0.1643, 0.8328, 0.9988], ["Si", 0.9982, 0.9985, 0.0002], ["Si", 0.1683, 0.3279, 0.0014], ["Si", 0.3336, 0.6715, 0.0004], ["Si", 0.3349, 0.1629, 0.0004], ["Si", 0.4979, 0.5023, 0.0001], ["Si", 0.6643, 0.8344, 0.0008], ["Si", 0.5001, 0.0003, 0.0011], ["Si", 0.6682, 0.3358, 0.9977], ["Si", 0.8295, 0.6697, 0.9995], ["Si", 0.8306, 0.1628, 0.0], ["C", 0.1626, 0.6641, 0.0116], ["C", 0.3315, 0.9968, 0.0133], ["C", 0.1677, 0.1627, 0.0136], ["C", 0.3316, 0.5013, 0.0128], ["C", 0.4996, 0.8343, 0.0139], ["C", 0.5003, 0.3347, 0.0119], ["C", 0.6638, 0.667, 0.0133], ["C", 0.8318, 0.9985, 0.0132], ["C", 0.6667, 0.1694, 0.0125], ["C", 0.8354, 0.5015, 0.011], ["C", 0.9984, 0.8322, 0.0125], ["C", 0.9999, 0.3302, 0.0125], ["Si", 0.1652, 0.6659, 0.051], ["Si", 0.3326, 0.9993, 0.0517], ["Si", 0.1668, 0.1656, 0.0519], ["Si", 0.3332, 0.5005, 0.0516], ["Si", 0.5, 0.8335, 0.052], ["Si", 0.5005, 0.3336, 0.0511], ["Si", 0.6662, 0.6667, 0.0517], ["Si", 0.833, 0.9997, 0.0517], ["Si", 0.6667, 0.1677, 0.0513], ["Si", 0.834, 0.5003, 0.0506], ["Si", 0.9998, 0.833, 0.0513], ["Si", 0.9997, 0.3331, 0.0514], ["C", 0.1667, 0.5, 0.0644], ["C", 0.3333, 0.8333, 0.0644], ["C", 0.1667, 1.0, 0.0644], ["C", 0.3333, 0.3333, 0.0644], ["C", 0.5, 0.6667, 0.0644], ["C", 0.5, 0.1667, 0.0644], ["C", 0.6667, 0.5, 0.0644], ["C", 0.8333, 0.8333, 0.0644], ["C", 0.6667, 1.0, 0.0644], ["C", 0.8333, 0.3333, 0.0644], ["C", 0.0, 0.6667, 0.0644], ["C", 0.0, 0.1667, 0.0644], ["Si", 0.1667, 0.5, 0.1032], ["Si", 0.3333, 0.8333, 0.1032], ["Si", 0.1667, 1.0, 0.1032], ["Si", 0.3333, 0.3333, 0.1032], ["Si", 0.5, 0.6667, 0.1032], ["Si", 0.5, 0.1667, 0.1032], ["Si", 0.6667, 0.5, 0.1032], ["Si", 0.8333, 0.8333, 0.1032], ["Si", 0.6667, 1.0, 0.1032], ["Si", 0.8333, 0.3333, 0.1032], ["Si", 0.0, 0.6667, 0.1032], ["Si", 0.0, 0.1667, 0.1032], ["C", 0.1667, 0.6667, 0.1162], ["C", 0.3333, 0.0, 0.1162], ["C", 0.1667, 0.1667, 0.1162], ["C", 0.3333, 0.5, 0.1162], ["C", 0.5, 0.8333, 0.1162], ["C", 0.5, 0.3333, 0.1162], ["C", 0.6667, 0.6667, 0.1162], ["C", 0.8333, 0.0, 0.1162], ["C", 0.6667, 0.1667, 0.1162], ["C", 0.8333, 0.5, 0.1162], ["C", 0.0, 0.8333, 0.1162], ["C", 0.0, 0.3333, 0.1162], ["Si", 0.1667, 0.6667, 0.1549], ["Si", 0.3333, 0.0, 0.1549], ["Si", 0.1667, 0.1667, 0.1549], ["Si", 0.3333, 0.5, 0.1549], ["Si", 0.5, 0.8333, 0.1549], ["Si", 0.5, 0.3333, 0.1549], ["Si", 0.6667, 0.6667, 0.1549], ["Si", 0.8333, 0.0, 0.1549], ["Si", 0.6667, 0.1667, 0.1549], ["Si", 0.8333, 0.5, 0.1549], ["Si", 0.0, 0.8333, 0.1549], ["Si", 0.0, 0.3333, 0.1549], ["C", 1.0, 0.5, 0.1676], ["C", 0.1667, 0.8333, 0.1676], ["C", 0.0, 0.0, 0.1676], ["C", 0.1667, 0.3333, 0.1676], ["C", 0.3333, 0.6667, 0.1676], ["C", 0.3333, 0.1667, 0.1676], ["C", 0.5, 0.5, 0.1676], ["C", 0.6667, 0.8333, 0.1676], ["C", 0.5, 1.0, 0.1676], ["C", 0.6667, 0.3333, 0.1676], ["C", 0.8333, 0.6667, 0.1676], ["C", 0.8333, 0.1667, 0.1676], ["Si", 1.0, 0.5, 0.2065], ["Si", 0.1667, 0.8333, 0.2065], ["Si", 0.0, 0.0, 0.2065], ["Si", 0.1667, 0.3333, 0.2065], ["Si", 0.3333, 0.6667, 0.2065], ["Si", 0.3333, 0.1667, 0.2065], ["Si", 0.5, 0.5, 0.2065], ["Si", 0.6667, 0.8333, 0.2065], ["Si", 0.5, 1.0, 0.2065], ["Si", 0.6667, 0.3333, 0.2065], ["Si", 0.8333, 0.6667, 0.2065], ["Si", 0.8333, 0.1667, 0.2065], ["C", 0.1667, 0.6667, 0.2194], ["C", 0.3333, 0.0, 0.2194], ["C", 0.1667, 0.1667, 0.2194], ["C", 0.3333, 0.5, 0.2194], ["C", 0.5, 0.8333, 0.2194], ["C", 0.5, 0.3333, 0.2194], ["C", 0.6667, 0.6667, 0.2194], ["C", 0.8333, 0.0, 0.2194], ["C", 0.6667, 0.1667, 0.2194], ["C", 0.8333, 0.5, 0.2194], ["C", 0.0, 0.8333, 0.2194], ["C", 0.0, 0.3333, 0.2194], ["H", 0.1667, 0.6667, 0.2413], ["H", 0.3333, 0.0, 0.2413], ["H", 0.1667, 0.1667, 0.2413], ["H", 0.3333, 0.5, 0.2413], ["H", 0.5, 0.8333, 0.2413], ["H", 0.5, 0.3333, 0.2413], ["H", 0.6667, 0.6667, 0.2413], ["H", 0.8333, 0.0, 0.2413], ["H", 0.6667, 0.1667, 0.2413], ["H", 0.8333, 0.5, 0.2413], ["H", 0.0, 0.8333, 0.2413], ["H", 0.0, 0.3333, 0.2413], ["O", 0.4688, 0.4053, 0.7055], ["Ca", 0.2399, 0.2315, 0.6289], ["O", 0.8461, 0.4892, 0.7502], ["Ca", 0.802, 0.3337, 0.8231], ["O", 0.3342, 0.5549, 0.6643], ["O", 0.7373, 0.1809, 0.6413], ["Ga", 0.0429, 0.9471, 0.7492], ["O", 0.1377, 0.5839, 0.78], ["O", 0.8382, 0.9516, 0.6382], ["O", 0.1796, 0.3165, 0.9681], ["O", 0.1815, 0.3385, 0.593], ["O", 0.1591, 0.2184, 0.8647], ["O", 0.442, 0.2087, 0.8881], ["O", 0.0418, 0.2556, 0.9225], ["Ca", 0.4132, 0.3183, 0.7815], ["O", 0.618, 0.7264, 0.7319], ["O", 0.6486, 0.5427, 0.7777], ["Ga", 0.8811, 0.5165, 0.6813], ["O", 0.9154, 0.675, 0.7005], ["Ca", 0.9088, 0.2407, 0.6786], ["O", 0.6507, 0.8312, 0.9668], ["O", 0.3118, 0.6931, 0.7185], ["O", 0.115, 0.9596, 0.6413], ["O", 0.4672, 0.413, 0.8486], ["O", 0.9007, 0.5675, 0.8143], ["Ga", 0.3079, 0.7454, 0.789], ["Ca", 0.0743, 0.638, 0.736], ["O", 0.6418, 0.6635, 0.6627], ["O", 0.2275, 0.3474, 0.802], ["Ga", 0.4678, 0.5108, 0.6756], ["O", 0.8357, 0.1639, 0.594], ["O", 0.4941, 0.9933, 0.9678], ["Ca", 0.0119, 0.2246, 0.7743], ["Ga", 0.2731, 0.3019, 0.8338], ["O", 0.5618, 0.8842, 0.6474], ["O", 0.495, 0.5131, 0.966], ["Ga", 0.2339, 0.6243, 0.6835], ["O", 0.198, 0.0833, 0.9221], ["O", 0.0393, 0.4939, 0.6905], ["Ca", 0.5306, 0.5695, 0.8868], ["O", 0.4063, 0.9384, 0.9204], ["O", 0.4744, 0.3681, 0.6522], ["O", 0.5242, 0.0104, 0.5968], ["O", 0.351, 0.9393, 0.7818], ["Ga", 0.3825, 0.0079, 0.7461], ["O", 0.8556, 0.7121, 0.5983], ["Ga", 0.9077, 0.291, 0.9415], ["Ca", 0.4855, 0.9553, 0.6846], ["Ca", 0.2815, 0.5018, 0.9394], ["O", 0.0221, 0.4235, 0.8418], ["O", 0.9788, 0.4504, 0.5972], ["Ca", 0.4971, 0.3421, 0.938], ["O", 0.3397, 0.6864, 0.9669], ["O", 0.4898, 0.7859, 0.7786], ["O", 0.1814, 0.1182, 0.7662], ["O", 0.0641, 0.2848, 0.6448], ["O", 0.7705, 0.1889, 0.7887], ["O", 0.6063, 0.1708, 0.8469], ["Ca", 0.6959, 0.771, 0.7752], ["Ga", 0.8674, 0.032, 0.7229], ["Ga", 0.5259, 0.2903, 0.6819], ["O", 0.8265, 0.1528, 0.9668], ["Ga", 0.2715, 0.2164, 0.8934], ["Ca", 0.2794, 0.1815, 0.7208], ["O", 0.2453, 0.7783, 0.6634], ["Ga", 0.081, 0.5772, 0.8183], ["Ga", 0.9556, 0.8978, 0.6193], ["O", 0.0173, 0.0371, 0.5932], ["O", 0.5273, 0.9761, 0.732], ["Ga", 0.6474, 0.6778, 0.9462], ["O", 0.2997, 0.6616, 0.5958], ["O", 0.3507, 0.396, 0.9094], ["Ca", 0.726, 0.2482, 0.7431], ["Ca", 0.6944, 0.56, 0.7259], ["O", 0.9968, 0.0003, 0.967], ["Ga", 0.7075, 0.8592, 0.6653], ["Ca", 0.5641, 0.0214, 0.8039], ["Ca", 0.172, 0.9424, 0.8043], ["O", 0.1665, 0.8385, 0.9652], ["O", 0.5014, 0.5171, 0.5964], ["Ca", 0.4617, 0.6723, 0.6229], ["O", 0.0298, 0.0147, 0.7127], ["O", 0.9976, 0.472, 0.9632], ["Ca", 0.1103, 0.6535, 0.6239], ["O", 0.5164, 0.7201, 0.9219], ["O", 0.8778, 0.978, 0.7588], ["Ga", 0.6834, 0.0069, 0.6184], ["O", 0.8111, 0.6786, 0.9663], ["O", 0.6753, 0.5692, 0.9187], ["O", 0.9196, 0.2229, 0.7282], ["O", 0.8629, 0.5056, 0.6431], ["Ga", 0.7933, 0.3403, 0.6205], ["O", 0.4762, 0.2071, 0.7475], ["O", 0.3377, 0.1612, 0.8234], ["Ga", 0.2995, 0.9891, 0.9443], ["Ca", 0.1108, 0.8858, 0.6845], ["Ga", 0.8406, 0.588, 0.7803], ["Ca", 0.6715, 0.5352, 0.625], ["Ga", 0.0137, 0.2873, 0.6106], ["O", 0.6696, 0.3517, 0.5966], ["Ca", 0.3355, 0.9925, 0.6233], ["O", 0.1976, 0.9108, 0.7311], ["O", 0.2397, 0.7591, 0.8239], ["Ga", 0.1015, 0.1507, 0.945], ["Ga", 0.4816, 0.8426, 0.9454], ["Ga", 0.4877, 0.7839, 0.737], ["O", 0.3381, 0.1637, 0.5962], ["Ca", 0.5892, 0.1238, 0.8961], ["O", 0.7114, 0.3497, 0.6941], ["O", 0.818, 0.3102, 0.9108], ["O", 0.659, 0.8457, 0.5956], ["O", 0.675, 0.3479, 0.9643], ["Ca", 0.8511, 0.5377, 0.938], ["O", 0.1654, 0.8321, 0.5954], ["O", 0.386, 0.1015, 0.6841], ["O", 0.9713, 0.7897, 0.7741], ["Ca", 0.0107, 0.306, 0.8789], ["O", 0.3426, 0.1552, 0.9666], ["O", 0.7422, 0.9865, 0.6934], ["Ga", 0.4802, 0.242, 0.8504]]}, "structure_after_r2scan": {"lattice_angstrom": [[9.228, 5.328, 0.0], [-9.228, 5.328, 0.0], [0.0, 0.0, 48.781]], "sites_fractional": [["Si", 0.9955, 0.491, 0.5618], ["Si", 0.1671, 0.8343, 0.562], ["Si", 0.0051, 0.0084, 0.5606], ["Si", 0.1747, 0.3359, 0.5595], ["Si", 0.3262, 0.6662, 0.5627], ["Si", 0.3352, 0.1666, 0.5627], ["Si", 0.5005, 0.5033, 0.5631], ["Si", 0.6639, 0.8342, 0.5622], ["Si", 0.5032, 0.0004, 0.5627], ["Si", 0.6653, 0.3363, 0.5622], ["Si", 0.8401, 0.6794, 0.5638], ["Si", 0.832, 0.1637, 0.5593], ["C", 0.1599, 0.6627, 0.5493], ["C", 0.3362, 0.0002, 0.5496], ["C", 0.1719, 0.1695, 0.5477], ["C", 0.3365, 0.5051, 0.5487], ["C", 0.497, 0.8323, 0.5493], ["C", 0.5003, 0.3356, 0.5497], ["C", 0.6693, 0.6694, 0.5501], ["C", 0.8321, 0.9986, 0.5483], ["C", 0.6674, 0.1697, 0.5491], ["C", 0.8345, 0.5045, 0.5508], ["C", 0.0031, 0.839, 0.549], ["C", 0.0013, 0.3306, 0.5483], ["Si", 0.1651, 0.6656, 0.5104], ["Si", 0.334, 0.9999, 0.5107], ["Si", 0.1681, 0.1669, 0.5097], ["Si", 0.3346, 0.5014, 0.5102], ["Si", 0.4989, 0.8327, 0.5106], ["Si", 0.4998, 0.3337, 0.5107], ["Si", 0.6672, 0.6671, 0.5109], ["Si", 0.8327, 0.9991, 0.5099], ["Si", 0.6659, 0.1669, 0.5102], ["Si", 0.8337, 0.5016, 0.5109], ["Si", 0.0002, 0.834, 0.5103], ["Si", 0.0004, 0.333, 0.5097], ["C", 0.1667, 0.5, 0.4974], ["C", 0.3333, 0.8333, 0.4974], ["C", 0.1667, 1.0, 0.4974], ["C", 0.3333, 0.3333, 0.4974], ["C", 0.5, 0.6667, 0.4974], ["C", 0.5, 0.1667, 0.4974], ["C", 0.6667, 0.5, 0.4974], ["C", 0.8333, 0.8333, 0.4974], ["C", 0.6667, 1.0, 0.4974], ["C", 0.8333, 0.3333, 0.4974], ["C", 0.0, 0.6667, 0.4974], ["C", 0.0, 0.1667, 0.4974], ["Si", 0.1667, 0.5, 0.4585], ["Si", 0.3333, 0.8333, 0.4585], ["Si", 0.1667, 1.0, 0.4585], ["Si", 0.3333, 0.3333, 0.4585], ["Si", 0.5, 0.6667, 0.4585], ["Si", 0.5, 0.1667, 0.4585], ["Si", 0.6667, 0.5, 0.4585], ["Si", 0.8333, 0.8333, 0.4585], ["Si", 0.6667, 1.0, 0.4585], ["Si", 0.8333, 0.3333, 0.4585], ["Si", 0.0, 0.6667, 0.4585], ["Si", 0.0, 0.1667, 0.4585], ["C", 0.1667, 0.6667, 0.4456], ["C", 0.3333, 0.0, 0.4456], ["C", 0.1667, 0.1667, 0.4456], ["C", 0.3333, 0.5, 0.4456], ["C", 0.5, 0.8333, 0.4456], ["C", 0.5, 0.3333, 0.4456], ["C", 0.6667, 0.6667, 0.4456], ["C", 0.8333, 0.0, 0.4456], ["C", 0.6667, 0.1667, 0.4456], ["C", 0.8333, 0.5, 0.4456], ["C", 0.0, 0.8333, 0.4456], ["C", 0.0, 0.3333, 0.4456], ["Si", 0.1667, 0.6667, 0.4069], ["Si", 0.3333, 0.0, 0.4069], ["Si", 0.1667, 0.1667, 0.4069], ["Si", 0.3333, 0.5, 0.4069], ["Si", 0.5, 0.8333, 0.4069], ["Si", 0.5, 0.3333, 0.4069], ["Si", 0.6667, 0.6667, 0.4069], ["Si", 0.8333, 0.0, 0.4069], ["Si", 0.6667, 0.1667, 0.4069], ["Si", 0.8333, 0.5, 0.4069], ["Si", 0.0, 0.8333, 0.4069], ["Si", 0.0, 0.3333, 0.4069], ["C", 1.0, 0.5, 0.3941], ["C", 0.1667, 0.8333, 0.3941], ["C", 0.0, 0.0, 0.3941], ["C", 0.1667, 0.3333, 0.3941], ["C", 0.3333, 0.6667, 0.3941], ["C", 0.3333, 0.1667, 0.3941], ["C", 0.5, 0.5, 0.3941], ["C", 0.6667, 0.8333, 0.3941], ["C", 0.5, 1.0, 0.3941], ["C", 0.6667, 0.3333, 0.3941], ["C", 0.8333, 0.6667, 0.3941], ["C", 0.8333, 0.1667, 0.3941], ["Si", 1.0, 0.5, 0.3553], ["Si", 0.1667, 0.8333, 0.3553], ["Si", 0.0, 0.0, 0.3553], ["Si", 0.1667, 0.3333, 0.3553], ["Si", 0.3333, 0.6667, 0.3553], ["Si", 0.3333, 0.1667, 0.3553], ["Si", 0.5, 0.5, 0.3553], ["Si", 0.6667, 0.8333, 0.3553], ["Si", 0.5, 1.0, 0.3553], ["Si", 0.6667, 0.3333, 0.3553], ["Si", 0.8333, 0.6667, 0.3553], ["Si", 0.8333, 0.1667, 0.3553], ["C", 0.1667, 0.6667, 0.3424], ["C", 0.3333, 0.0, 0.3424], ["C", 0.1667, 0.1667, 0.3424], ["C", 0.3333, 0.5, 0.3424], ["C", 0.5, 0.8333, 0.3424], ["C", 0.5, 0.3333, 0.3424], ["C", 0.6667, 0.6667, 0.3424], ["C", 0.8333, 0.0, 0.3424], ["C", 0.6667, 0.1667, 0.3424], ["C", 0.8333, 0.5, 0.3424], ["C", 0.0, 0.8333, 0.3424], ["C", 0.0, 0.3333, 0.3424], ["H", 0.1667, 0.6667, 0.3205], ["H", 0.3333, 0.0, 0.3205], ["H", 0.1667, 0.1667, 0.3205], ["H", 0.3333, 0.5, 0.3205], ["H", 0.5, 0.8333, 0.3205], ["H", 0.5, 0.3333, 0.3205], ["H", 0.6667, 0.6667, 0.3205], ["H", 0.8333, 0.0, 0.3205], ["H", 0.6667, 0.1667, 0.3205], ["H", 0.8333, 0.5, 0.3205], ["H", 0.0, 0.8333, 0.3205], ["H", 0.0, 0.3333, 0.3205], ["Si", 0.9997, 0.4924, 0.9979], ["Si", 0.1635, 0.8308, 0.9992], ["Si", 0.9975, 0.9974, 0.0001], ["Si", 0.1684, 0.3268, 0.0012], ["Si", 0.3332, 0.6701, 0.0003], ["Si", 0.3341, 0.1613, 0.0006], ["Si", 0.4972, 0.5009, 0.0001], ["Si", 0.6645, 0.8333, 0.0008], ["Si", 0.4994, 0.9988, 0.0019], ["Si", 0.6671, 0.3342, 0.9977], ["Si", 0.8294, 0.6685, 0.9994], ["Si", 0.8296, 0.1615, 1.0], ["C", 0.1627, 0.6628, 0.0117], ["C", 0.331, 0.9957, 0.0136], ["C", 0.1671, 0.1615, 0.0135], ["C", 0.3312, 0.5003, 0.0127], ["C", 0.4996, 0.8329, 0.0139], ["C", 0.4996, 0.3334, 0.0118], ["C", 0.6637, 0.6658, 0.0131], ["C", 0.8314, 0.9976, 0.0132], ["C", 0.6662, 0.1681, 0.0126], ["C", 0.835, 0.5004, 0.0109], ["C", 0.9979, 0.8312, 0.0124], ["C", 0.9997, 0.3288, 0.0122], ["Si", 0.1652, 0.6656, 0.051], ["Si", 0.3324, 0.999, 0.0519], ["Si", 0.1667, 0.1653, 0.0518], ["Si", 0.333, 0.5003, 0.0516], ["Si", 0.5, 0.8331, 0.0521], ["Si", 0.5002, 0.3334, 0.0511], ["Si", 0.6662, 0.6665, 0.0517], ["Si", 0.8328, 0.9995, 0.0517], ["Si", 0.6667, 0.1675, 0.0514], ["Si", 0.834, 0.5001, 0.0506], ["Si", 0.9997, 0.8328, 0.0513], ["Si", 0.9998, 0.3327, 0.0513], ["C", 0.1667, 0.5, 0.0644], ["C", 0.3333, 0.8333, 0.0644], ["C", 0.1667, 1.0, 0.0644], ["C", 0.3333, 0.3333, 0.0644], ["C", 0.5, 0.6667, 0.0644], ["C", 0.5, 0.1667, 0.0644], ["C", 0.6667, 0.5, 0.0644], ["C", 0.8333, 0.8333, 0.0644], ["C", 0.6667, 1.0, 0.0644], ["C", 0.8333, 0.3333, 0.0644], ["C", 0.0, 0.6667, 0.0644], ["C", 0.0, 0.1667, 0.0644], ["Si", 0.1667, 0.5, 0.1032], ["Si", 0.3333, 0.8333, 0.1032], ["Si", 0.1667, 1.0, 0.1032], ["Si", 0.3333, 0.3333, 0.1032], ["Si", 0.5, 0.6667, 0.1032], ["Si", 0.5, 0.1667, 0.1032], ["Si", 0.6667, 0.5, 0.1032], ["Si", 0.8333, 0.8333, 0.1032], ["Si", 0.6667, 1.0, 0.1032], ["Si", 0.8333, 0.3333, 0.1032], ["Si", 0.0, 0.6667, 0.1032], ["Si", 0.0, 0.1667, 0.1032], ["C", 0.1667, 0.6667, 0.1162], ["C", 0.3333, 0.0, 0.1162], ["C", 0.1667, 0.1667, 0.1162], ["C", 0.3333, 0.5, 0.1162], ["C", 0.5, 0.8333, 0.1162], ["C", 0.5, 0.3333, 0.1162], ["C", 0.6667, 0.6667, 0.1162], ["C", 0.8333, 0.0, 0.1162], ["C", 0.6667, 0.1667, 0.1162], ["C", 0.8333, 0.5, 0.1162], ["C", 0.0, 0.8333, 0.1162], ["C", 0.0, 0.3333, 0.1162], ["Si", 0.1667, 0.6667, 0.1549], ["Si", 0.3333, 0.0, 0.1549], ["Si", 0.1667, 0.1667, 0.1549], ["Si", 0.3333, 0.5, 0.1549], ["Si", 0.5, 0.8333, 0.1549], ["Si", 0.5, 0.3333, 0.1549], ["Si", 0.6667, 0.6667, 0.1549], ["Si", 0.8333, 0.0, 0.1549], ["Si", 0.6667, 0.1667, 0.1549], ["Si", 0.8333, 0.5, 0.1549], ["Si", 0.0, 0.8333, 0.1549], ["Si", 0.0, 0.3333, 0.1549], ["C", 1.0, 0.5, 0.1676], ["C", 0.1667, 0.8333, 0.1676], ["C", 0.0, 0.0, 0.1676], ["C", 0.1667, 0.3333, 0.1676], ["C", 0.3333, 0.6667, 0.1676], ["C", 0.3333, 0.1667, 0.1676], ["C", 0.5, 0.5, 0.1676], ["C", 0.6667, 0.8333, 0.1676], ["C", 0.5, 1.0, 0.1676], ["C", 0.6667, 0.3333, 0.1676], ["C", 0.8333, 0.6667, 0.1676], ["C", 0.8333, 0.1667, 0.1676], ["Si", 1.0, 0.5, 0.2065], ["Si", 0.1667, 0.8333, 0.2065], ["Si", 0.0, 0.0, 0.2065], ["Si", 0.1667, 0.3333, 0.2065], ["Si", 0.3333, 0.6667, 0.2065], ["Si", 0.3333, 0.1667, 0.2065], ["Si", 0.5, 0.5, 0.2065], ["Si", 0.6667, 0.8333, 0.2065], ["Si", 0.5, 1.0, 0.2065], ["Si", 0.6667, 0.3333, 0.2065], ["Si", 0.8333, 0.6667, 0.2065], ["Si", 0.8333, 0.1667, 0.2065], ["C", 0.1667, 0.6667, 0.2194], ["C", 0.3333, 0.0, 0.2194], ["C", 0.1667, 0.1667, 0.2194], ["C", 0.3333, 0.5, 0.2194], ["C", 0.5, 0.8333, 0.2194], ["C", 0.5, 0.3333, 0.2194], ["C", 0.6667, 0.6667, 0.2194], ["C", 0.8333, 0.0, 0.2194], ["C", 0.6667, 0.1667, 0.2194], ["C", 0.8333, 0.5, 0.2194], ["C", 0.0, 0.8333, 0.2194], ["C", 0.0, 0.3333, 0.2194], ["H", 0.1667, 0.6667, 0.2413], ["H", 0.3333, 0.0, 0.2413], ["H", 0.1667, 0.1667, 0.2413], ["H", 0.3333, 0.5, 0.2413], ["H", 0.5, 0.8333, 0.2413], ["H", 0.5, 0.3333, 0.2413], ["H", 0.6667, 0.6667, 0.2413], ["H", 0.8333, 0.0, 0.2413], ["H", 0.6667, 0.1667, 0.2413], ["H", 0.8333, 0.5, 0.2413], ["H", 0.0, 0.8333, 0.2413], ["H", 0.0, 0.3333, 0.2413], ["O", 0.4668, 0.3836, 0.7049], ["Ca", 0.2381, 0.2291, 0.6282], ["O", 0.8468, 0.468, 0.7504], ["Ca", 0.8048, 0.3186, 0.8236], ["O", 0.329, 0.5274, 0.6637], ["O", 0.7288, 0.1708, 0.641], ["Ga", 0.041, 0.9256, 0.7489], ["O", 0.1392, 0.5706, 0.7794], ["O", 0.8396, 0.9415, 0.6389], ["O", 0.1848, 0.3154, 0.968], ["O", 0.1813, 0.3377, 0.5931], ["O", 0.1579, 0.2098, 0.8639], ["O", 0.4424, 0.2041, 0.8875], ["O", 0.0419, 0.2529, 0.9232], ["Ca", 0.4113, 0.2996, 0.7814], ["O", 0.6141, 0.7003, 0.7323], ["O", 0.6493, 0.5206, 0.7778], ["Ga", 0.8795, 0.497, 0.6811], ["O", 0.9134, 0.6542, 0.7009], ["Ca", 0.8951, 0.2157, 0.6775], ["O", 0.6505, 0.8281, 0.9666], ["O", 0.3152, 0.6751, 0.7168], ["O", 0.1138, 0.9474, 0.6415], ["O", 0.4666, 0.4037, 0.847], ["O", 0.9052, 0.5532, 0.8144], ["Ga", 0.3105, 0.7287, 0.7889], ["Ca", 0.0726, 0.6178, 0.735], ["O", 0.6371, 0.6489, 0.6621], ["O", 0.2252, 0.3296, 0.8006], ["Ga", 0.4686, 0.4915, 0.6751], ["O", 0.832, 0.161, 0.594], ["O", 0.4895, 0.9878, 0.9683], ["Ca", 0.0078, 0.2034, 0.7739], ["Ga", 0.2712, 0.2907, 0.8331], ["O", 0.5586, 0.8732, 0.6475], ["O", 0.4946, 0.5112, 0.9659], ["Ga", 0.2251, 0.5928, 0.6827], ["O", 0.1966, 0.0844, 0.9215], ["O", 0.0326, 0.4678, 0.6915], ["Ca", 0.5325, 0.5641, 0.8862], ["O", 0.4177, 0.9359, 0.9208], ["O", 0.4774, 0.3501, 0.6516], ["O", 0.5207, 0.0063, 0.5965], ["O", 0.3509, 0.9216, 0.782], ["Ga", 0.3815, 0.9877, 0.7462], ["O", 0.8553, 0.706, 0.5982], ["Ga", 0.91, 0.29, 0.9421], ["Ca", 0.4621, 0.9178, 0.685], ["Ca", 0.2863, 0.5008, 0.9397], ["O", 0.0255, 0.4072, 0.841], ["O", 0.9771, 0.4463, 0.5969], ["Ca", 0.4918, 0.3371, 0.9386], ["O", 0.3415, 0.6854, 0.9666], ["O", 0.4907, 0.7674, 0.7783], ["O", 0.18, 0.0935, 0.7666], ["O", 0.0553, 0.2743, 0.6444], ["O", 0.7691, 0.1694, 0.7893], ["O", 0.6036, 0.1603, 0.8459], ["Ca", 0.6943, 0.748, 0.7751], ["Ga", 0.8657, 0.0115, 0.7228], ["Ga", 0.5256, 0.2691, 0.681], ["O", 0.8213, 0.1499, 0.9667], ["Ga", 0.2706, 0.2116, 0.8932], ["Ca", 0.28, 0.1608, 0.7202], ["O", 0.2328, 0.7489, 0.6642], ["Ga", 0.0846, 0.5611, 0.818], ["Ga", 0.9559, 0.8909, 0.619], ["O", 0.0162, 0.0338, 0.5936], ["O", 0.5243, 0.9541, 0.732], ["Ga", 0.6491, 0.6723, 0.9463], ["O", 0.3007, 0.6607, 0.5957], ["O", 0.349, 0.3948, 0.9078], ["Ca", 0.7245, 0.2266, 0.743], ["Ca", 0.6918, 0.5344, 0.7261], ["O", 0.9941, 0.9988, 0.9669], ["Ga", 0.7038, 0.845, 0.6646], ["Ca", 0.5617, 0.0075, 0.8051], ["Ca", 0.1725, 0.9303, 0.8034], ["O", 0.1676, 0.8353, 0.9655], ["O", 0.5006, 0.5114, 0.5964], ["Ca", 0.4581, 0.6614, 0.6225], ["O", 0.0295, 0.9957, 0.7129], ["O", 0.9979, 0.4709, 0.9632], ["Ca", 0.109, 0.6508, 0.6227], ["O", 0.5218, 0.7153, 0.9214], ["O", 0.8755, 0.9562, 0.7586], ["Ga", 0.6746, 0.9994, 0.6178], ["O", 0.811, 0.6755, 0.966], ["O", 0.6729, 0.5611, 0.9184], ["O", 0.9165, 0.2014, 0.7285], ["O", 0.8616, 0.4934, 0.6433], ["Ga", 0.792, 0.331, 0.6196], ["O", 0.4748, 0.1867, 0.7477], ["O", 0.3342, 0.1466, 0.8232], ["Ga", 0.3217, 0.9824, 0.9481], ["Ca", 0.1046, 0.8655, 0.6838], ["Ga", 0.8421, 0.5679, 0.7803], ["Ca", 0.6715, 0.5264, 0.6241], ["Ga", 0.0118, 0.2813, 0.6099], ["O", 0.6681, 0.3457, 0.5963], ["Ca", 0.3368, 0.9944, 0.6221], ["O", 0.1976, 0.8906, 0.7308], ["O", 0.2484, 0.739, 0.8244], ["Ga", 0.1046, 0.1481, 0.9452], ["Ga", 0.4911, 0.8383, 0.9458], ["Ga", 0.4876, 0.7629, 0.7368], ["O", 0.3357, 0.1619, 0.5958], ["Ca", 0.5937, 0.1236, 0.8967], ["O", 0.7095, 0.332, 0.6944], ["O", 0.8238, 0.3105, 0.9106], ["O", 0.6568, 0.8416, 0.5958], ["O", 0.6721, 0.3448, 0.9642], ["Ca", 0.8486, 0.5322, 0.9381], ["O", 0.1654, 0.8317, 0.5951], ["O", 0.3836, 0.0812, 0.684], ["O", 0.9695, 0.7696, 0.7738], ["Ca", 0.0219, 0.3079, 0.8803], ["O", 0.343, 0.1501, 0.9667], ["O", 0.7372, 0.9639, 0.6941], ["Ga", 0.4776, 0.2315, 0.8501]]}, "definitions": "The barrier for holes is the channel's valence edge less the insulator's, and that for electrons is the insulator's conduction edge less the channel's. By our own rule, the glass's valence edge passes over one filled level for every 20 anions, which in oxides usually puts it 0.2 to 0.7 eV under the highest, and with nitrogen can put it further. Its conduction edge passes over up to as many empty levels that are spread over fewer than ten atoms.", "run_times": ["r²SCAN and HSE06 on the channel's crystal (8 atoms): 8 s on 16 vCPUs (Intel Xeon).", "melt, quench and vibrations of the glass with PET-MAD, 6 runs (117 atoms): 2,626 to 3,286 s each on 4 vCPUs (AMD EPYC).", "r²SCAN relaxation of the glass in the DFT code, 6 runs (117 atoms): 103 to 549 s each on 16 vCPUs (AMD EPYC, Intel Xeon).", "levels of the glass in the DFT code, once with HSE06 and twice with dielectric-dependent PBE0, 6 runs (117 atoms): 407 to 944 s each on 16 vCPUs (AMD EPYC, Intel Xeon).", "melt and quench of the insulator on the channel with PET-MAD, 10 runs (288 atoms): 777 to 1,536 s each on 16 vCPUs (AMD EPYC, Intel Xeon).", "r²SCAN relaxation of the stack in the DFT code, 10 runs (384 atoms): 217 to 738 s each on 16 vCPUs (AMD EPYC, Intel Xeon)."]}